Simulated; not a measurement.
{"step": "acac* + H2O* → Hacac* + OH*", "abbreviations": {"Hacac": "acetylacetone (enol), C5H8O2", "acac": "acetylacetonate, C5H7O2"}, "face": "Ni(111)", "about": "Part of a network of reactions for the thermal atomic layer deposition of Ni on itself. The slab was cut from the crystal at rev-vdW-DF2's lattice (a = 3.497 Å), and is 6.1 Å thick, with its lowest 50% of atoms held. It's a magnet in rev-vdW-DF2, with up to 0.7 μB on an atom, and the learned potentials that proposed its structures take no spin. In rev-vdW-DF2's tests of this slab with Cl, CO and an adatom, a finer k-mesh than the energies' moved an energy of adsorption by up to 0.01 eV (0.8%), a wider cell (where the site was the same) by 0.007 eV (0.4%), and more held layers by 0.01 eV (0.6%), where the percentages are of those energies' mean size. r²SCAN+rVV10 makes the clean slab a stronger magnet than rev-vdW-DF2 does (0.81 μB an atom against 0.65), and can stand apart on it: counted from CH₄ and H₂, it puts a C atom 0.48 eV higher, against at most 0.13 on the pure metals without spin.", "method": "Plane-wave PAW DFT in our DFT code. rev-vdW-DF2 made the structures and vibrations, from starts that learned potentials proposed, and r²SCAN+rVV10, optB88-vdW and RPBE are single points on those structures. optB88-vdW is close kin to rev-vdW-DF2, so their agreement shows little, and RPBE has no dispersion, so it binds large fragments too weakly. A star marks what is adsorbed. Each fragment is alone in its cell on a clean face, where a film that grows is crowded and rough. Energies are electronic, with no zero-point energy unless they say so. The slab is Ni64, with its lowest 32 atoms held, in a cell of 0.85 nm² by 22.5 Å, with a dipole correction. Its k-mesh is 2×2 shifted for structures and 3×3 shifted for energies, which are extrapolated from a Gaussian smearing of 0.2 eV. Each energy had a search for lower electronic states. rev-vdW-DF2's also tested for a magnet, and the other methods have spin only where it found one. Wavenumbers are with the slab held still, so by the reduced mass the stretch of a bond to one of its atoms is too low, by up to about half where that atom is much the lighter. Reactants and products are each at their lowest found, and apart, from runs that aren't among those timed here. Atoms count as bonded within 1.22 times the sum of their covalent radii plus 0.1 Å, and hollows of different stacking aren't told apart.", "search": "The learned potential PET-MAD began 18 scans and 40 guesses with the bonds half made, and refined the lowest, which it also tried at 24 other places. Another learned potential climbed from 32 copies of the lowest tops. DFT tried 3 of the lowest paths, and a lower one may exist. Moves between sites and conformers are taken to be faster than the step. One calculator jumped between all these structures, which is the likely cause of any warning on its trajectory's energy.", "known_errors": ["Against 15 barriers of small molecules on Ru, Rh, Ir and NiAl, derived from measurements (three are those of functionals that match molecular beams, one of them RPBE), the mean absolute error was 0.41 eV (46% of the mean size) in rev-vdW-DF2, 0.50 (55%) in r²SCAN+rVV10, 0.35 (39%) in optB88-vdW and 0.16 (18%) in RPBE. On average rev-vdW-DF2 put the 7 from the gas 0.56 eV (77%) too low, the 5 splittings on the surface 0.29 eV (31%) too low and the 3 recombinations 0.28 eV (22%) too high. In rev-vdW-DF2, 29 differences between them of over 0.2 eV (0.87 on average) were 58% off, and 86% had the right sign. So rev-vdW-DF2 missed our pass mark (0.2 eV and 25%, with differences under 50% off and 85% right in sign). RPBE met it. Trends between faces are barely tested. No measured case had a halogen, a precursor or a large ligand, or was on Mo or a silicide.", "A random 162 steps were searched again on PET-MAD alone, about three times as hard and from another seed. In rev-vdW-DF2 its top was over 0.1 eV lower (about 14% of a typical barrier) in 24, and that much higher in 11. Only 10 of the lower ones were converged saddles that lead to the products, and those were at most 0.5 eV lower.", "As a test of the program alone, VASP made r²SCAN+rVV10 single points on the same structures for 1099 steps of smaller fragments without spin. Its barriers differed from our DFT code's by a mean 0.004 eV (0.6% of their mean size), and by at most 0.03."], "outcome": "The top is a saddle that was converged on DFT's forces, with a negative curvature along its mode. DFT relaxations from its two sides gave the structures before and after it. Those could stop at 0.05 eV/Å, so either may be a shelf and no true minimum.", "top_above_the_reactants_eV": {"rev-vdW-DF2": 0.21, "r²SCAN+rVV10": 0.21, "optB88-vdW": 0.22, "RPBE": 0.37, "range": "0.16 eV, 63% of their mean size (0.01 eV without RPBE)"}, "reaction_energy_eV": {"rev-vdW-DF2": 0.0, "r²SCAN+rVV10": -0.03, "optB88-vdW": 0.0, "RPBE": 0.11, "range": "0.14 eV, of values near zero (0.03 eV without RPBE)", "signs": "too near zero to tell"}, "rates": {"about": "By transition-state theory, at kT/h over the highest in free energy of the top and the two sides, with no tunnelling, diffusion or count of equivalent paths. Where two fragments meet, a constant is per site, and is to be multiplied by both coverages. The adsorbate's atoms vibrate harmonically on a rigid slab, with imaginary modes and those under 50 cm⁻¹ raised to that, which understates the entropy of what is loosely bound.", "°C": [200, 300, 400], "forward": {"rev-vdW-DF2_zero_point_change_to_the_top_eV": -0.12, "rev-vdW-DF2_prefactor_over_the_top_at_300_°C_per_s": "5.1e+11", "log10_rate_constant_per_s": {"rev-vdW-DF2": [10.8, 10.9, 11.0], "r²SCAN+rVV10": [10.8, 10.9, 11.0], "optB88-vdW": [10.7, 10.8, 10.9], "RPBE": [9.1, 9.5, 9.8], "range": [1.7, 1.4, 1.2], "range_without_RPBE": [0.1, 0.1, 0.1]}}, "backward": {"rev-vdW-DF2_zero_point_change_to_the_top_eV": -0.13, "rev-vdW-DF2_prefactor_over_the_top_at_300_°C_per_s": "7.6e+12", "log10_rate_constant_per_s": {"rev-vdW-DF2": [12.0, 12.2, 12.3], "r²SCAN+rVV10": [11.8, 12.0, 12.2], "optB88-vdW": [11.9, 12.1, 12.3], "RPBE": [11.5, 11.8, 12.0], "range": [0.5, 0.4, 0.3], "range_without_RPBE": [0.2, 0.2, 0.1]}}}, "in_rev-vdW-DF2": {"apart": {"acac*": "C to 1 Ni (×2); O to 2 Ni (×2); C to 2 Ni", "H2O*": "O to 1 Ni", "Hacac*": "C to 1 Ni (×2); O to 2 Ni; C to 2 Ni", "OH*": "O to 3 Ni"}, "along_the_path": {"before": {"eV_against_the_top_on_the_structures_mesh": -0.3, "parting_O15–H16_Å": 1.0, "forming_O6–H16_Å": 1.74, "bonded": "C to 1 Ni (×2); O to 1 Ni (×3); C to 2 Ni"}, "top": {"eV_against_the_top_on_the_structures_mesh": 0.0, "parting_O15–H16_Å": 1.2, "forming_O6–H16_Å": 1.22, "bonded": "C to 1 Ni (×2); O to 1 Ni (×3); C to 2 Ni"}, "after": {"eV_against_the_top_on_the_structures_mesh": -0.09, "parting_O15–H16_Å": 1.55, "forming_O6–H16_Å": 1.02, "bonded": "C to 1 Ni (×2); O to 1 Ni (×2); C to 3 Ni; O to 2 Ni"}}, "at_the_top": {"bonds_to_the_slab_Å": {"C5–Ni(s)": [2.02], "O6–Ni(s)": [2.06], "C7–Ni(s)": [2.14, 2.28], "C9–Ni(s)": [2.06], "O14–Ni(s)": [1.91], "O15–Ni(s)": [2.0]}, "own_bonds_Å": {"C1–C5": 1.51, "C5–O6": 1.37, "C5–C7": 1.46, "C7–C9": 1.48, "C9–C10": 1.51, "C9–O14": 1.33, "O6–H16": 1.22, "O15–H16": 1.2}, "bader_charge_e": -1.01, "bader_charges_e": {"C1": 0.03, "C5": 0.47, "O6": -1.09, "C7": -0.2, "C9": 0.59, "C10": 0.02, "O14": -1.06, "O15": -1.15}, "work_function_eV": {"clean": 5.33, "with_it": 4.15}, "d_band_centre_of_the_bonded_atoms_when_clean_eV": -1.46, "moment_of_the_cell_μB": {"clean": 41.45, "with_it": 40.57}, "largest_move_of_a_slab_atom_Å": 0.12, "wavenumbers_cm-1": "696i 75 95 108 131 146 171 180 208 232 242 273 298 347 365 395 420 441 508 533 564 625 735 779 861 873 960 977 982 999 1095 1174 1231 1239 1277 1338 1344 1372 1408 1417 1418 1426 1524 2803 2901 2909 2980 2986 3023 3059 3625", "structure_Å": "C1 0.00 0.00 3.00; H2 0.37 0.12 4.03; H3 -0.81 0.73 2.83; H4 -0.41 -1.01 2.88; C5 1.15 0.23 2.04; O6 1.67 1.50 2.04; C7 2.10 -0.85 1.79; H8 1.69 -1.87 2.00; C9 3.56 -0.83 2.03; C10 4.22 0.18 2.94; H11 5.29 0.22 2.72; H12 3.78 1.18 2.86; H13 4.10 -0.18 3.98; O14 4.18 -2.00 1.95; O15 0.06 3.23 1.77; H16 0.83 2.38 2.13; H17 -0.40 3.80 2.41; Ni(s) 0.69 -0.19 0.12; Ni(s) 2.00 1.90 0.05; Ni(s) 3.23 -0.25 0.07; Ni(s) 4.42 -2.37 0.09; Ni(s) 0.72 4.06 0.07"}}, "run_times": ["a search for a fragment's poses with the learned potential PET-MAD (78 atoms): 692 s on 16 vCPUs (AMD EPYC).", "a search for a step's saddles with the learned potential PET-MAD (81 atoms): 2,268 s on 16 vCPUs (AMD EPYC).", "rev-vdW-DF2 search for a saddle and its ends in our DFT code, with the learned potential PET-MAD choosing the steps, 2 runs (81 atoms): 557 to 1,267 s each on 16 vCPUs (AMD EPYC).", "rev-vdW-DF2 relaxation of a slab in our DFT code (64 atoms): 78 s on 16 vCPUs (AMD EPYC).", "rev-vdW-DF2 single point on a slab in our DFT code, with a search for lower electronic states, 3 runs (64 to 81 atoms): 145 to 181 s each on 16 vCPUs (AMD EPYC, Intel Xeon).", "r²SCAN+rVV10 single point on a slab in our DFT code, with a search for lower electronic states, 2 runs (64 to 81 atoms): 550 to 1,346 s each on 16 vCPUs (Intel Xeon).", "optB88-vdW single point on a slab in our DFT code, with a search for lower electronic states, 2 runs (64 to 81 atoms): 157 to 158 s each on 16 vCPUs (AMD EPYC).", "RPBE single point on a slab in our DFT code, with a search for lower electronic states, 2 runs (64 to 81 atoms): 142 to 316 s each on 16 vCPUs (AMD EPYC, Intel Xeon).", "searches for saddles and their ends with a learned potential, and not DFT (81 atoms): 8 s on one shared H100.", "rev-vdW-DF2 force constants of an adsorbate by finite differences in our DFT code, 3 runs (81 atoms): 618 to 2,193 s each on 16 vCPUs (AMD EPYC, Intel Xeon)."]}